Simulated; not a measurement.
{"formula": "Co2TiGe", "space_group": "Fm-3m", "property": "magnetocrystalline anisotropy and orbital moments", "method": {"name": "r²SCAN with spin–orbit coupling, by second variation with a local stand-in for r²SCAN's exchange–correlation kernel in the spins' response", "program": "dft", "known_error": "We haven't tested its orbital moments against measurements."}, "notes": ["Orbital moments are means over a site's atoms, within atomic spheres, in second variation, and positive where parallel to the atom's spin.", "The finest k-mesh has 729 points, with 40 empty bands and a smearing of 0.1 eV.", "The remaining notes are on the crystal's structure and ground state.", "r²SCAN can give a metal moments that are too large, or that the real one lacks, and can choose the wrong order."], "structure": {"cell": {"a": 5.804}, "sites": [["Co", "8c", 0.25, 0.25, 0.25], ["Ti", "4a", 0, 0, 0], ["Ge", "4b", 0.5, 0.5, 0.5]], "relaxed_in": "r²SCAN", "starting_structure": "a calculated one from the Materials Project"}, "values": {"anisotropy_constant_MJ_per_m3": null, "spin_magnetisation_T": 0.48, "orbital_moments_μB": {"spins along a": {"Co": 0.028, "Ti": -0.01}}}, "measured": ["Measured: net moment 0.497 μB/atom (roughly, at 2 K, by SQUID magnetometry, on a polycrystal).", "Measured: saturation moment per atom 0.485 μB (L2_1 Heusler, 5 K, SQUID magnetometry)."], "ground_state": {"method": "r²SCAN", "program": "dft", "energy_above_hull_meV_per_atom": 0, "magnetic_order": "ferromagnetic"}, "notes_on_the_results": {"notes": ["Spin–orbit coupling is added to the collinear state by second variation. In r²SCAN the spin moments within atomic spheres are Co 1.20, Ti −0.18, Ge 0.03 μB.", "The crystal and its order are cubic, so to second order in the coupling no direction is favoured. The fourth-order constant that is left isn't calculated. In a metal it is usually some hundredths of a MJ/m³, but can be much more where an atom has a large orbital moment."]}, "run_times": {"this_property": ["r²SCAN single point with force-theorem magnetic anisotropy (4 atoms, 9×9×9 k-mesh, spin-polarised): 15 s on 4 vCPUs (Intel Xeon)."]}}